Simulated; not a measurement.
{"formula": "EuCl2F", "space_group": "C2/c", "property": "refractive index and optical absorption", "method": {"name": "r²SCAN by independent particles, moved to HSE06's gap, without excitons, local fields, phonons or spin–orbit coupling", "program": "dft", "known_error": "Our tests don't cover a spectrum that fails its checks."}, "notes": ["The remaining notes are on the crystal's structure and ground state.", "r²SCAN puts Eu's filled 4f levels too high, which narrows the gap of a compound of divalent Eu or closes it, and its volume can be 5% too small. It also binds trivalent Eu too weakly, by about 0.6 eV for each Eu atom beyond its usual error, in our test against measurement.", "Beside the open 4f shell of trivalent Ce, Eu or Yb, the gap in r²SCAN usually opens at the 4f levels, and was 4 to 8 times too narrow in our tests on five oxides.", "r²SCAN can choose the wrong magnetic order, or give one to a crystal that really has none."], "caution": "Some of these results are doubtful; see the notes after them.", "values": {"refractive_index_at_589_nm": null, "onset_of_direct_absorption_at_1_per_μm_eV": null}, "structure": {"cell": {"a": 9.138, "b": 5.915, "c": 6.905, "beta": 110.25}, "sites": [["Eu", "4e", 0, 0.2356, 0.25], ["Cl", "8f", 0.1901, 0.4798, 0.6015], ["F", "4a", 0, 0, 0]], "relaxed_in": "r²SCAN", "starting_structure": "a calculated one, made by putting other elements into a structure from the Materials Project or the Crystallography Open Database and relaxing it with the learned potential PET-OMat"}, "ground_state": {"method": "r²SCAN", "program": "dft", "energy_above_hull_meV_per_atom": 31, "magnetic_order": "ferromagnetic", "kind_of_order_is_decided_in_this_method": false}, "notes_on_the_results": {"notes": ["The unshifted direct gap is under 0.15 eV. The dipoles grow as one over that gap, and a shift doesn't shrink them, so the absorption near the edge can be far too high. So none of the figures in these notes is given as a value.", "Optical spectrum by independent particles, in the DFT code with r²SCAN, without excitons, local fields, phonons or spin–orbit coupling. Every transition is moved up by 1.89 eV, which makes the least direct gap 1.96 eV, as in HSE06. The band gap in HSE06 is 1.93 eV, and without phonons nothing is absorbed between the two.", "The transition across r²SCAN's least direct gap, at Γ, is weak: its Kane energy 2|p|²/m is 0.06 eV, as a mean over polarisations. No transition at that point up to 3.0 eV higher has a mean Kane energy of 1 eV. But absorption is strong just above that gap, from transitions at other k-points, so this one doesn't describe the edge, which is given no Kane energy.", "Averaged over polarisations, absorption reaches 1 per μm (10⁴ cm⁻¹) at 1.96 eV, which is 0.04 eV above the band gap of 1.93 eV, and 10 per μm at 2.00 eV. At 589 nm (2.10 eV) it is 21 per μm.", "The polarisations' onsets lie close together: their spread, from where one reaches 1 per μm to where all do, is 0.06 eV.", "Up to 9 eV, the mean ε₂, smoothed by 0.1 eV, has peaks of 7.4 at 2.4 eV and 0.17 at 5.4 eV.", "With the ions held, the mean permittivity is 4.51 in the static limit, for a long-wave index of 2.12 and a birefringence of 0.220. At 589 nm the mean refractive index is 3.02 (2.37 perpendicular to the bc plane, 3.11 along b and 3.60 along c), with a birefringence of 1.230. That photon's energy lies above the direct gap, so the index there is the real part of a complex one, and can change fast with the wavelength. The mean index doesn't rise from 656 nm to 486, where it is 2.81 and 1.62, so it has no Abbe number.", "Sunlight (AM1.5G) offers 16.3 mA/cm² above the band gap of 1.93 eV, of which a film 500 nm thick on a mirror, with no reflection at its front, absorbs 15.4. With only the radiative loss of a perfect absorber with that gap, the film's efficiency would be 23.0%.", "The shift exceeds the gap that it corrects, so the strength of the absorption near the edge is uncertain. In a magnet one shift for all transitions is crude, and those within an ion's own shell, which colour many such crystals, are missing. r²SCAN misplaces the f levels of Eu, so the transitions from or to them are unreliable.", "The remaining notes are on the crystal's structure and ground state.", "Its Eu has a moment of about 6 μB, which marks it as trivalent, or nearly so. The real trivalent ion has no moment in its ground state, since its orbital moment, which is left out here, cancels its spin. r²SCAN also puts its one empty majority-spin 4f level at or just above the Fermi level, which closes any real gap or makes it far too narrow.", "The magnetic order is undecided, since the lowest states are too close to rank with confidence."]}, "run_times": {"this_property": ["HSE06 single point with band energies (8 atoms, 45 k-points, bands at 11 k-points, spin-polarised): 35 s on 16 vCPUs (AMD EPYC).", "r²SCAN single point with independent-particle optics (8 atoms, 576 k-points, 102 bands, k·p interpolation between the k-points, spin-polarised): 53 s on 16 vCPUs (AMD EPYC).", "r²SCAN single point with independent-particle optics (8 atoms, 576 k-points, 1 k-point for the optics, 35 empty bands, spin-polarised): 57 s on 16 vCPUs (AMD EPYC).", "Together these used 39 vCPU-minutes."]}}